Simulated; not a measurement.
{"formula": "Ni3Si", "space_group": "Pm-3m", "property": "the elastic constants, and the bulk, shear and Young's moduli", "method": {"name": "small strains, starting from the crystal as relaxed in AM05", "program": "VASP 6.6.1", "run_in": "AM05", "as_run": ["VASP strained the relaxed crystal, in AM05."], "in_general": "The cell is strained slightly along each independent direction, its atoms are relaxed, and the elastic constants are read from the stresses, in the ground state's own method and magnetic order. The moduli are Hill's means for a dense polycrystal at 0 K. They say how a perfect crystal gives at first, and nothing of when it yields or breaks. Our DFT code, VASP or ABINIT gives the forces and stresses, and our own scripts fit the constants to them. Outside our DFT code they also relax the atoms, and they correct VASP's stress for its cutoff."}, "notes": ["VASP strained the relaxed crystal, in AM05."], "structure": {"cell": {"a": 3.457}, "sites": [["Ni", "3c", 0, 0.5, 0.5], ["Si", "1a", 0, 0, 0]], "relaxed_in": "AM05", "starting_structure": "a calculated one from the Materials Project"}, "values": {"bulk_modulus_in_GPa": 245, "shear_modulus_in_GPa": 120, "Young's_modulus_in_GPa": 309}, "notes_on_the_results": {"notes": ["Elastic constants in GPa (atoms relaxed under strains of about 2%): C₁₁ = 355, C₁₂ = 190, C₄₄ = 154.", "A polycrystal, by Hill's mean: bulk modulus 245 GPa, shear modulus 120 GPa, Young's modulus 309 GPa, Poisson's ratio 0.29."]}, "run_times": {"this_calculation": ["The learned potential PET-OMat, finite-difference Hessian to precondition DFT's relaxation, 2 runs (4 atoms): 1 s each on 4 vCPUs (AMD EPYC).", "VASP, AM05 relaxation in a fixed cell for the elastic constants, 2 runs (4 atoms, 21×21×21 k-mesh, 1 step): 4.7 to 5.2 min each on 16 vCPUs (AMD EPYC).", "Together these used 2.6 vCPU-hours."]}}